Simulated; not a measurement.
{"formula": "Ag3In(PO4)2", "space_group": "C2/m", "property": "electronic permittivity and Born charges", "method": {"name": "HSE06 perturbation theory, with the ions held, on the structure from r²SCAN", "program": "dft", "known_error": "In our tests of HSE06 on 19 crystals without moments, the electronic permittivity was typically 2% from the measured one, and at worst 35% too low."}, "notes": ["The indices and the reflectance, at normal incidence, hold well below the gap and above the vibrations, and the polarisability is by Clausius and Mossotti's relation. A single permittivity is a mean over directions, and the single index and the reflectance follow from the mean electronic permittivity. The principal indices are listed lowest first, and the birefringence is their spread.", "Tensors have x along a and y in the plane of a and b, and a Born tensor is that of the atom at its site's listed position, with a row for each direction of the field. An element's sites are numbered in the structure's order.", "The remaining notes are on the crystal's structure and ground state.", "r²SCAN puts Cu's and Ag's filled d levels too high, so such a compound's gap is typically 0.8 to 1.5 eV too narrow, and can close."], "caution": "Some of these results are doubtful; see the notes after them.", "values": {"electronic_permittivity": 3.38, "refractive_index": 1.84, "principal_refractive_indices": [1.826, 1.833, 1.859], "birefringence": 0.033, "reflectance_below_the_gap": 0.087, "electronic_polarisability_Å3_per_formula_unit": 18.7, "electronic_permittivity_tensor": [[3.44, 0, -0.04], [0, 3.36, 0], [-0.04, 0, 3.35]], "born_charges_e": [{"site": "Ag1", "mean": 1.3, "tensor": [[1.57, 0, 0.05], [0, 0.97, 0], [0.13, 0, 1.38]]}, {"site": "Ag2", "mean": 1.39, "tensor": [[1.41, 0, -0.32], [0, 1.32, 0], [-0.28, 0, 1.45]]}, {"site": "In", "mean": 3.69, "tensor": [[3.7, 0, 0.29], [0, 3.74, 0], [-0.21, 0, 3.62]]}, {"site": "P", "mean": 3.66, "tensor": [[3.73, 0, -0.06], [0, 3.7, 0], [0.18, 0, 3.56]]}, {"site": "O1", "mean": -1.84, "tensor": [[-2.25, 0, 0.74], [0, -1.16, 0], [0.76, 0, -2.11]]}, {"site": "O2", "mean": -1.8, "tensor": [[-1.73, 0, -0.51], [0, -1.35, 0], [-0.5, 0, -2.33]]}, {"site": "O3", "mean": -1.95, "tensor": [[-1.9, -0.59, -0.01], [-0.58, -2.44, -0.19], [-0.06, -0.28, -1.53]]}]}, "structure": {"cell": {"a": 8.731, "b": 5.52, "c": 7.36, "beta": 94.56}, "sites": [["Ag", "2a", 0, 0, 0], ["Ag", "4i", 0.338, 0, 0.83], ["In", "2c", 0, 0, 0.5], ["P", "4i", 0.3385, 0, 0.2926], ["O", "4i", 0.2383, 0, 0.4528], ["O", "4i", 0.2415, 0, 0.1089], ["O", "8j", 0.0545, 0.274, 0.7032]], "relaxed_in": "r²SCAN", "starting_structure": "a calculated one from the Materials Project"}, "ground_state": {"method": "r²SCAN", "program": "dft", "energy_above_hull_meV_per_atom": 5, "magnetic_order": "none"}, "notes_on_the_results": {"notes": ["The structure's stability wasn't tested in HSE06. In r²SCAN a vibration at Γ is imaginary, at 57i cm⁻¹."]}, "run_times": {"this_property": ["HSE06 single point (14 atoms, 30 k-points): 15 s on 16 vCPUs (AMD EPYC).", "HSE06 DFPT permittivity and Born charges with their ground state (14 atoms, 30 k-points): 4.5 min on 16 vCPUs (AMD EPYC).", "Together these used 77 vCPU-minutes."]}}